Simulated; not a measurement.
{"material": "amorphous Si₅₂Al₂₉Zr₁₀B₉ oxynitride with 16% N", "nominal_atomic_percent": {"Al": 10.84, "B": 3.36, "N": 10.02, "O": 52.61, "Si": 19.43, "Zr": 3.74}, "how_its_cells_were_made": "The learned potential PET-MAD-S 1.6 cooled 6 melts of about 100 atoms (starting temperature 3800 to 4500 K) at 100 to 120 K/ps, with its pressure corrected to DFT's, to 45% of their starting temperature, and then to 300 K in a few ps. VASP, in r²SCAN+rVV10 without spin, then relaxed each glass's atoms and volume at 0 K. Springs kept the hot anions from pairing. So fast a quench leaves more disorder than a real glass has, and the composition may really crystallise or unmix.", "cell": "Number 3 of 6. One cell's values scatter about the glass's.", "atoms_in_the_cell": {"Al": 10, "B": 4, "N": 10, "O": 52, "Si": 19, "Zr": 4}, "structure": {"method": "A learned potential's quench, last relaxed in r²SCAN+rVV10 by our DFT code.", "cubic_cell_side_angstrom": 10.689, "positions_angstrom": {"Al": [[0.47, 5.55, 3.41], [3.32, 2.14, 4.98], [7.98, 5.96, 3.13], [10.51, 6.34, 9.39], [3.35, 0.26, 2.8], [8.28, 1.53, 5.57], [5.5, 9.83, 9.21], [1.82, 7.2, 5.61], [4.1, 8.69, 4.46], [5.22, 1.66, 1.92]], "B": [[3.88, 8.34, 10.59], [4.31, 7.12, 6.84], [9.89, 4.07, 1.41], [8.89, 5.03, 7.64]], "N": [[1.77, 6.72, 3.86], [3.21, 3.52, 6.2], [3.86, 6.84, 8.23], [10.18, 1.67, 5.79], [1.49, 5.71, 9.8], [3.53, 7.79, 5.88], [1.49, 10.25, 7.43], [3.99, 3.7, 9.28], [0.29, 4.91, 1.66], [0.68, 4.12, 4.64]], "O": [[4.1, 1.86, 0.59], [0.5, 8.45, 6.03], [7.51, 6.12, 4.74], [1.98, 0.23, 1.75], [8.72, 4.29, 2.3], [2.36, 6.55, 1.35], [4.18, 9.98, 8.12], [0.93, 7.61, 8.4], [9.67, 6.83, 3.19], [10.16, 0.57, 0.09], [4.59, 9.49, 0.1], [4.0, 8.03, 2.75], [3.25, 0.66, 6.02], [9.73, 9.39, 8.32], [2.65, 8.26, 10.09], [2.96, 1.66, 8.34], [6.23, 8.25, 8.89], [1.49, 2.29, 10.32], [4.2, 5.52, 2.86], [2.75, 4.03, 0.94], [9.03, 3.91, 6.85], [1.67, 1.63, 4.35], [9.58, 5.07, 8.79], [5.29, 2.26, 7.35], [5.03, 10.59, 2.25], [7.29, 9.31, 0.57], [4.72, 7.21, 0.06], [6.89, 2.1, 1.98], [8.14, 6.11, 7.27], [1.57, 5.81, 6.6], [8.07, 8.75, 3.34], [9.93, 9.11, 1.52], [7.97, 2.76, 4.39], [2.83, 9.88, 4.1], [7.78, 1.7, 7.2], [5.64, 6.71, 6.61], [7.68, 0.09, 4.9], [6.62, 6.61, 2.07], [10.59, 9.65, 3.77], [5.8, 9.01, 4.18], [5.55, 4.42, 0.74], [0.88, 3.44, 7.31], [9.76, 3.12, 0.44], [9.99, 2.03, 8.68], [10.24, 1.96, 3.02], [9.51, 7.44, 10.27], [6.54, 0.49, 9.13], [7.62, 8.37, 6.02], [4.09, 1.84, 3.41], [6.48, 4.41, 3.14], [6.12, 5.56, 9.21], [6.7, 3.07, 9.37]], "Si": [[7.19, 6.78, 6.16], [10.59, 2.07, 10.16], [7.3, 9.28, 4.73], [5.58, 5.29, 2.09], [3.06, 2.86, 10.54], [5.33, 6.94, 9.16], [2.36, 6.97, 9.07], [9.66, 8.5, 3.02], [3.03, 0.23, 7.6], [0.41, 8.97, 7.62], [6.61, 1.85, 8.26], [1.63, 4.28, 6.14], [3.84, 2.92, 7.73], [0.22, 2.49, 4.42], [1.69, 5.23, 0.71], [3.04, 6.7, 2.79], [7.55, 3.18, 2.95], [10.13, 2.73, 7.22], [5.58, 4.15, 9.81]], "Zr": [[1.27, 10.47, 5.38], [0.14, 0.3, 2.03], [5.89, 8.79, 1.79], [9.03, 9.26, 10.25]]}}, "density": {"method": "The volume that VASP's r²SCAN+rVV10 gave after the learned potential's quench.", "known_error": "It was 4% from the measured density (root mean square) in 45 oxide glasses and dense films.", "g_per_cm3": 2.97}, "thermal_conductivity": {"method": "Calculated by the harmonic theory of Allen and Feldman, in r²SCAN+rVV10 without spin, by our plane-wave PAW DFT code. That relaxed the cell's atoms again at its volume, to 0.003 eV/Å, and found its force constants by perturbation theory, at 500 eV and Γ. They were interpolated to 4×4×4 wavevectors, with the long-ranged forces of the Born charges. A mode's diffusivity sums its couplings to the others by the heat flux, and we gave that sum's delta function a Gaussian's standard deviation of 1.6 meV, which is four spacings of the lower half of the modes. The modes have Bose–Einstein statistics, and the structure is frozen at every temperature. Anharmonicity, the long free paths of sound waves, any electrons' heat and a film's interfaces are left out.", "known_error": "It usually reads low, and it failed its check on films. For about 55 bulk oxide glasses at room temperature, it gave a median 0.8 of the measured value, and 0.65 to 1.1 for eight in ten. About a quarter of those were measured as diffusivities, which we multiplied by our own heat capacities. For 19 oxide and nitride films the median was 0.8 too, but that range was 0.5 to 1.6, and it predicted the changes between one laboratory's films no better than assuming none. In–Zn and In–Ga–Zn oxides read 0.45 to 0.75, and no oxide of Hf or Zr could be checked. Other temperatures are nearly unchecked, and the cold values can be much lower still, as Si₃N₄'s was at 100 K.", "at_300_k_w_per_m_k": 0.928, "along_x_y_and_z_at_300_k_w_per_m_k": [0.919, 0.918, 0.947], "by_temperature_w_per_m_k": {"100 K": 0.421, "150 K": 0.611, "200 K": 0.749, "250 K": 0.851, "300 K": 0.928, "400 K": 1.03, "500 K": 1.1, "600 K": 1.14}}, "dielectric_response": {"method": "Perturbation theory in r²SCAN+rVV10 by our DFT code, on a shifted 2×2×2 mesh, with the ions' part from the harmonic modes at Γ. One soft mode can dominate that part in a cell.", "known_error": "These weren't themselves checked against measurements. In 356 oxide cells both constants were a median 2% above those of a method in VASP, whose static constant erred by about 25% against measured oxides. That one was 1.6 to 1.8 times too high for five of nine films with much La or Zr, and only 0.4 to 0.6 of the four highest measured constants, those of Nb₂O₅, SrTa₂O₆, LaLuO₃ and a bismuth borate.", "electronic_dielectric_constant": 2.9, "static_dielectric_constant": 7.41, "mean_born_charges_e": {"Al": 2.78, "B": 2.21, "N": -2.09, "O": -1.83, "Si": 3.24, "Zr": 4.47}}, "run_times": ["r²SCAN+rVV10 relaxation, perturbation theory with a field and Allen–Feldman sums in our DFT code (99 atoms): 476 s on 16 vCPUs (AMD EPYC)."]}